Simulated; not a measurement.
{"formula": "Cd4TeSeS2", "space_group": "I-42m", "property": "point defect", "of": {"defect": "F on Se's site"}, "method": {"name": "HSE06 supercell at one k-point, with the atoms held where r²SCAN+rVV10 left them after a search in PBEsol, and corrected for its size", "program": "VASP 6.6.1, with our DFT code for the band gap and the permittivities, and pydefect 0.10.1 for the correction", "known_error": "Twenty donors' levels were 0.13 eV from measured ones on average, but the eight deeper than 0.1 eV were 0.3 off and the worst 1.2."}, "notes": ["Charges from +1 to −1 were calculated, in a supercell of 48 atoms whose images lie 11.4 Å apart. There, at one mean-value k-point, away from Γ, VASP relaxed 13 defect structures with PBEsol, and then, with r²SCAN+rVV10, the best at each charge that the defect held. A relaxation stops, often at its first step in the second functional, once it is predicted to gain under 4 meV more in the first or 8 meV in the second, and that gain is counted. One that runs out of steps may have up to 50 meV left. The size correction (after Kumagai and Oba) uses a static permittivity of 9.8.", "Only the nearest neighbours are listed, so longer bonds may be left out.", "The remaining notes are on the crystal's structure and ground state.", "Without spin–orbit coupling, a narrow gap in r²SCAN+rVV10 of a compound of Sb, Te, Hg or Tl can be too wide as well as too narrow.", "With spin–orbit coupling a gap in r²SCAN+rVV10 is usually too narrow, so it needn't be nearer the real one than the gap without."], "caution": "Some of these results are doubtful; see the notes after them.", "structure": {"cell": {"a": 6.09, "c": 12.104}, "sites": [["Cd", "8i", 0.2392, 0.2392, 0.3644], ["Te", "2a", 0, 0, 0], ["Se", "2b", 0, 0, 0.5], ["S", "4d", 0, 0.5, 0.25]], "relaxed_in": "r²SCAN+rVV10", "starting_structure": "a calculated one from the Alexandria database"}, "values": {"host_band_gap_eV": 1.59, "stable_charges": [1, -1], "further_charges_may_be_stable": true, "transition_levels": [{"charges": "+1/-1", "above_valence_band_eV": 1.5, "below_conduction_band_eV": 0.09}]}, "ground_state": {"method": "r²SCAN+rVV10", "program": "our DFT code", "energy_above_hull_meV_per_atom": 24, "magnetic_order": "none"}, "notes_on_the_results": {"notes": ["VASP then ran HSE06 on three of the defect's structures and on the perfect cell, with the atoms held. Those are the states that were stable in r²SCAN or might become so, and the hybrid hasn't tested any other charge. The valence-band top is the perfect cell's highest level, moved by r²SCAN's step from its k-point to the true top, and the gap of 1.6 eV is HSE06's by our DFT code. These values leave out spin–orbit coupling, which narrows the ground state's gap by 0.14 eV.", "As the Fermi level rises through the gap, the defect's charge goes from +1 to −1. (+1/−1) lies 1.50 eV above the valence-band top and 0.09 eV below the conduction-band bottom. It takes more than one electron at once, but there the charge 0 lies 0.07 eV higher by a hydrogen-like estimate, so near that a negative U isn't shown.", "Counting from the valence-band top, the study from r²SCAN+rVV10's energies, in the same gap, has (+1/−1) at 1.29 eV.", "At a charge of +1, it has 2 Cd at 2.20 Å, where Se had 4 Cd at 2.63 Å (of which 2 Cd are now 3.45 to 3.68 Å away), and lies 0.7 Å off the site. At a charge of −1, it has 2 Cd at 2.18 Å, where Se had 4 Cd at 2.63 Å (of which 2 Cd are now 3.18 Å away), and lies 1.2 Å off the site, and 2 Cd atoms have moved 0.7 Å towards the defect's site.", "The level (+1/−1) lies so near the conduction-band bottom that the charge −1 may not be stable."]}, "run_times": {"this_property": ["Our DFT code, r²SCAN single point, 2 runs (8 atoms): 6 s (75 k-points) and 24 s (200 k-points) on 4 vCPUs.", "Our DFT code, r²SCAN single point with band energies, 3 runs (8 atoms, 75 k-points): from 10 s (bands at 4 k-points) to 15 s (bands at 3 k-points) on 4 vCPUs (Intel Xeon), summing to 36 s.", "Our DFT code, HSE06 single point (8 atoms, 75 k-points): 44 s on 16 vCPUs (AMD EPYC).", "Our DFT code, r²SCAN DFPT Γ-point phonons, permittivity and Born charges with their ground state (8 atoms, 5×5×5 k-mesh, 8×8×8 k-mesh for the density and further k-points of its own for the field's response): 2.3 min on 16 vCPUs (AMD EPYC).", "pydefect, finite-size charge corrections, 13 runs: 2 to 3 s each on 4 vCPUs, summing to 34 s.", "Its runs, timed or not, include those on the perfect crystal, and the semilocal search for the defect's structures."]}}